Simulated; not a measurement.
{"formula": "Ta6RuGa", "space_group": "Pm-3", "property": "electric field gradients and quadrupole couplings", "method": {"name": "r²SCAN", "program": "dft", "known_error": "In our tests on 74 crystals, 83 quadrupole couplings of various elements lay typically 10% from the measured ones, and within 25% four times in five, though small ones can be far off."}, "notes": ["The gradients are for atoms at rest. Vzz is the tensor's principal value of largest size. A coupling is the size of eQVzz/h, for the isotope's tabulated quadrupole moment Q (Stone, IAEA, INDC(NDS)-0833, 2021).", "Spin–orbit coupling is left out, which can move the gradients at and beside Ta. In our tests it moved some heavy elements' by next to nothing, and Bi's in Bi₂Se₃ by over half."], "values": {"sites": {"Ta": {"Vzz_1e21_V_per_m2": -22.4, "asymmetry": 0.48, "Vzz_axis": "along ⟨100⟩", "isotope": "181Ta", "quadrupole_coupling_size_MHz": 1720, "highest_NQR_line_MHz": 360}, "Ru": {"Vzz_1e21_V_per_m2": 0.0}, "Ga": {"Vzz_1e21_V_per_m2": 0.0}}}, "structure": {"cell": {"a": 5.144}, "sites": [["Ta", "6f", 0.2467, 0, 0.5], ["Ru", "1a", 0, 0, 0], ["Ga", "1b", 0.5, 0.5, 0.5]], "relaxed_in": "r²SCAN", "starting_structure": "a calculated one from the Alexandria database"}, "ground_state": {"method": "r²SCAN", "program": "dft", "energy_above_hull_meV_per_atom": 43, "magnetic_order": "none"}, "notes_on_the_results": {"notes": ["By Löwdin's projections, Ta's d orbitals hold 4.10 electrons, and dxy + dx²−y² − (dxz + dyz)/2 − dz² is +0.12, with z along the axis of Vzz. These counts move charge from anions to cations, so they compare only between sites with like neighbours, and to about 0.03 electron. A positive imbalance makes Vzz more positive, but uneven p orbitals, which aren't counted, often outweigh it."]}, "run_times": {"this_property": ["r²SCAN single point with electric field gradients (8 atoms, 2,662 k-points): 8 s on 16 vCPUs (AMD EPYC).", "r²SCAN single point with electric field gradients (8 atoms, 1,372 k-points): 21 s on 4 vCPUs (Intel Xeon).", "r²SCAN single point (8 atoms, 686 k-points): 15 s on 4 vCPUs (Intel Xeon).", "Together these used 4.5 vCPU-minutes."]}}